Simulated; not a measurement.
{"formula": "C13H20BNO2", "space_group": "P-1", "property": "effective masses", "method": {"name": "r²SCAN+rVV10 without spin–orbit coupling or phonons, as the bare bands' conductivity masses, averaged over each edge's carriers at 300 K", "program": "The DFT code and BoltzTraP2 26.3.1"}, "notes": ["A carrier's mass is the harmonic mean over directions.", "The distance to the next band is the least at one k-point, among the states within 0.1 eV of the edge.", "A density-of-states mass gives the effective density of states at 300 K, and can lie under the conductivity mass where a band isn't parabolic.", "Coordinates of k are in the reciprocal axes of the conventional cell.", "The remaining notes are on the crystal's structure and ground state.", "In a crystal of molecules, the gap in r²SCAN+rVV10 was typically 35 to 45% narrower than by G₀W₀ in our tests."], "structure": {"cell": {"a": 8.874, "b": 9.204, "c": 9.288, "alpha": 63.64, "beta": 79.23, "gamma": 60.71}, "sites": [["C", "2i", 0.0258, 0.2592, 0.1639], ["C", "2i", 0.0333, 0.9888, 0.177], ["C", "2i", 0.0904, 0.1206, 0.1108], ["C", "2i", 0.0906, 1.0031, 0.7062], ["C", "2i", 0.0975, 0.7328, 0.7191], ["C", "2i", 0.1578, 0.863, 0.6543], ["C", "2i", 0.1625, 0.5049, 0.2919], ["C", "2i", 0.2095, 0.5146, 0.4361], ["C", "2i", 0.297, 0.8497, 0.5332], ["C", "2i", 0.3102, 0.4875, 0.1762], ["C", "2i", 0.4307, 0.2341, 0.8066], ["C", "2i", 0.4432, 0.0812, 0.7721], ["C", "2i", 0.4761, 0.3173, 0.2574], ["H", "2i", 0.0719, 0.3609, 0.1144], ["H", "2i", 0.0841, 0.8801, 0.1366], ["H", "2i", 0.0413, 0.6235, 0.2297], ["H", "2i", 0.1039, 0.5279, 0.5198], ["H", "2i", 0.1372, 0.1048, 0.6556], ["H", "2i", 0.148, 0.6248, 0.6775], ["H", "2i", 0.1424, 0.3841, 0.3332], ["H", "2i", 0.1851, 0.1154, 0.0183], ["H", "2i", 0.2243, 0.6386, 0.3941], ["H", "2i", 0.261, 0.8436, 0.4307], ["H", "2i", 0.2812, 0.4806, 0.0704], ["H", "2i", 0.3216, 0.9672, 0.4904], ["H", "2i", 0.3306, 0.6087, 0.1309], ["H", "2i", 0.3044, 0.2997, 0.8553], ["H", "2i", 0.3704, 0.0114, 0.8547], ["H", "2i", 0.4208, 0.0218, 0.2199], ["H", "2i", 0.4197, 0.699, 0.8273], ["H", "2i", 0.4469, 0.5688, 0.6388], ["H", "2i", 0.4574, 0.1954, 0.3052], ["H", "2i", 0.4673, 0.8125, 0.1094], ["B", "2i", 0.3838, 0.3403, 0.5314], ["O", "2i", 0.3717, 0.1697, 0.6142], ["O", "2i", 0.4481, 0.3599, 0.6542], ["N", "2i", 0.465, 0.6828, 0.6024]], "relaxed_in": "r²SCAN+rVV10", "starting_structure": "a measured one from the Crystallography Open Database"}, "values": {"electron_mass_mₑ": 4.1, "electron_masses_by_direction_mₑ": {"at 3° from c": 1.5, "at 5° from the normal to the ac plane": 19, "at 10° from a": 35}, "electron_density_of_states_mass_mₑ": 7.1, "effective_density_of_conduction_states_at_300_K_per_cm3": 4.8e+20, "conduction_bottom_at": "near k = (−0.23, 0.18, 0.52)", "distance_to_the_next_conduction_band_eV": 0.04, "hole_mass_mₑ": 13, "hole_masses_by_direction_mₑ": {"at 20° from [1−11]": 9.0, "at 22° from [10−1]": 12, "at 2° from [110]": 29}, "hole_density_of_states_mass_mₑ": 11, "effective_density_of_valence_states_at_300_K_per_cm3": 8.8e+20, "valence_top_at": "zone-boundary point k = (0, 0.5, 0.5)", "distance_to_the_next_valence_band_eV": 0.01}, "ground_state": {"method": "r²SCAN+rVV10", "program": "dft", "energy_above_hull_meV_per_atom": 149, "magnetic_order": "none"}, "notes_on_the_results": {"notes": ["The remaining notes are on the crystal's structure and ground state.", "Its volume ends 6% smaller than in the measured structure from which it began. The calculation leaves out thermal and zero-point expansion."], "on_the_method": {"known_error": "We have no test on crystals of molecules or on bands as narrow as its electrons' and holes', whose masses depend strongly on the functional, and whose real carriers often hop as small polarons."}}, "run_times": {"this_property": ["r²SCAN+rVV10 single point with band energies, 5 runs (74 atoms, 3×3×3 k-mesh): from 14 s (bands at 2 k-points) to 58 s (bands at 320 k-points) on 16 vCPUs, summing to 2.7 min.", "BoltzTraP2, band interpolation and Boltzmann transport (74 atoms, 7 bands, 326 irreducible k-points): 4 s on 4 vCPUs (AMD EPYC).", "Together these used 43 vCPU-minutes."]}}